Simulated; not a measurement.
{"formula": "BaIn2O4", "space_group": "P2_1/m", "property": "Bader charges", "method": {"name": "r²SCAN, with Bader's analysis of the density", "program": "our DFT code", "known_error": "In our tests on over 100 crystals, our DFT code's and VASP's mean charges of an element differed by 0.01 e in the median, and by about 0.3 e at most, in perchlorates, where our DFT code's match a calculation with all the electrons."}, "notes": ["Sites are numbered by element in the order of the structure's list, and are given only where an element's atoms differ by 0.05 e or more.", "A Bader charge is not an oxidation state: in a salt it's usually smaller, and in an alloy it also counts how the atoms share the space.", "Our own script averages the atoms' charges, and gives any maximum of the density on a bond between two like atoms of a non-metal or metalloid to those atoms.", "The remaining notes are on the crystal's structure and ground state.", "The gap in r²SCAN is typically 20 to 30% too narrow, by our tests."], "values": {"mean_charges_e": {"Ba": 1.57, "In": 1.9, "O": -1.34}, "charges_of_unlike_sites_e": {"O1": -1.36, "O2": -1.34, "O3": -1.36, "O4": -1.31}, "mean_basin_volumes_Å3": {"Ba": 25.5, "In": 11.9, "O": 15.2}}, "structure": {"cell": {"a": 6.379, "b": 4.352, "c": 8.09, "beta": 101.19}, "sites": [["Ba", "2e", 0.2315, 0.25, 0.4267], ["In", "2e", 0.3457, 0.25, 0.8684], ["In", "2e", 0.8442, 0.25, 0.8883], ["O", "2e", 0.0396, 0.25, 0.6946], ["O", "2e", 0.1454, 0.25, 0.0702], ["O", "2e", 0.5593, 0.25, 0.6895], ["O", "2e", 0.6376, 0.25, 0.0693]], "relaxed_in": "r²SCAN", "starting_structure": "a calculated one from the Open Quantum Materials Database"}, "ground_state": {"method": "r²SCAN", "program": "our DFT code", "energy_above_hull_meV_per_atom": 0, "magnetic_order": "none"}, "run_times": {"this_property": ["Our DFT code, r²SCAN single point with Bader charges (14 atoms, 180 k-points): 22 s on 4 vCPUs (AMD EPYC)."]}}